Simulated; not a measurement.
{"formula": "TaPdAu4", "space_group": "C2/m", "property": "relaxed structure and formation energy", "method": {"name": "r²SCAN", "program": "our DFT code", "known_error": "On alloys and other crystals with few anions or none in our tests, it missed measured formation enthalpies by 0.05 eV per atom and volumes by 1.5% on average. Its competing phases and elements may have used any of our builds. Put on one zero, their energies agreed within 0.13 meV per atom in nine of ten, but about one magnetic run in fifty ended in another state."}, "notes": ["A learned potential took the relaxation's first steps, and DFT finished it. No distortion of lower symmetry was looked for, except any that an order of spins or orbitals brings, so the crystal may be unstable against one.", "The values with spin–orbit coupling rest on a further run, with no atom moved. All the others leave it out. In our tests on six compounds, our DFT code and VASP differed by 0.01 eV per atom on average in the coupling's effect on the formation energy.", "The hull is built from a list of measured and predicted phases of these elements, in the same method. Most of those were relaxed by a learned potential and then loosely by DFT, which in a few left the potential's cell as it was.", "In our tests the cohesive energies of 22 transition metals missed by 0.4 eV per atom on average, and a compound carries its elements' errors in proportion.", "The states at the Fermi level are averaged over about 0.1 eV.", "A label such as Au1 counts that element's sites, in the structure's order.", "The formation energy is relative to bcc Ta, fcc Pd (ferromagnetic in r²SCAN, unlike the real metal; the moments lower that metal by about 10 meV per Pd atom) and fcc Au.", "Our list of phases has no other structure of this formula, so none was compared."], "structure": {"cell": {"a": 4.934, "b": 8.571, "c": 4.974, "beta": 106.11}, "sites": [["Ta", "2a", 0, 0, 0], ["Pd", "2d", 0, 0.5, 0.5], ["Au", "4g", 0, 0.3338, 0], ["Au", "4h", 0, 0.1613, 0.5]], "relaxed_in": "r²SCAN", "before_relaxation": {"source": "a calculated one from the Alexandria database", "space_group": "C2/m", "cell": {"a": 4.991, "b": 8.666, "c": 5.021, "beta": 107.37}, "sites": [["Ta", "2a", 0, 0, 0], ["Pd", "2d", 0, 0.5, 0.5], ["Au", "4g", 0, 0.3339, 0], ["Au", "4h", 0, 0.1612, 0.5]]}}, "values": {"formation_energy_eV_per_atom": -0.085, "energy_above_hull_meV_per_atom": 78, "cohesive_energy_eV_per_atom": 4.38, "band_gap_eV": 0.0, "states_at_fermi_level_per_eV_per_atom": 0.5, "unenhanced_sommerfeld_coefficient_mJ_per_K2_per_mol_of_atoms": 1.18, "density_g_per_cm3": 17.67, "volume_Å3_per_atom": 16.84, "magnetic_order": "none", "formation_energy_with_spin_orbit_eV_per_atom": -0.112, "band_gap_with_spin_orbit_eV": 0.0, "states_at_fermi_level_with_spin_orbit_per_eV_per_atom": 0.49, "dimensions_of_bonding": 3, "is_polar": false, "nearest_neighbours_Å": {"Au–Au": 2.77, "Pd–Au": 2.83, "Ta–Au": 2.85}, "neighbours": {"Ta": "10 Au (8 at 2.85 and 2 at 2.86 Å) and 2 Pd at 2.98 Å [cuboctahedron]", "Pd": "10 Au (4 at 2.83, 4 at 2.87 and 2 at 2.90 Å) and 2 Ta at 2.98 Å [cuboctahedron]", "Au1": "3 Ta (2 at 2.85 and 1 at 2.86 Å), 7 Au (3 at 2.85, 2 at 2.89 and 2 at 2.98 Å) and 2 Pd at 2.87 Å [cuboctahedron]", "Au2": "7 Au at 2.77 to 2.98 Å, 3 Pd (2 at 2.83 and 1 at 2.90 Å) and 2 Ta at 2.85 Å [cuboctahedron]"}, "lowest_mixture_of_other_formulas": [{"formula": "TaAu4", "space_group": "I4/mmm", "share_of_atoms": 0.417, "formation_energy_eV_per_atom": -0.062, "structure_is_from": "Alexandria"}, {"formula": "TaPd2Au2", "space_group": "C2/m", "share_of_atoms": 0.417, "formation_energy_eV_per_atom": -0.331, "structure_is_from": "Alexandria"}, {"formula": "Au", "share_of_atoms": 0.167}], "energy_above_that_mixture_meV_per_atom": 78}, "notes_on_the_results": {"notes": ["No lower state came from starting with parallel or opposed spins."]}, "run_times": {"relaxation_and_ground_state": ["The learned potential PET-MAD, first guess at the structure, which DFT may not use (6 atoms): 15 s on 4 vCPUs (Intel Xeon).", "Our DFT code, r²SCAN single point, 6 runs (6 atoms): from 8 s (288 k-points, light settings) to 26 s (840 k-points) on 4 vCPUs, summing to 86 s.", "Our DFT code, r²SCAN single point, 4 runs (12 atoms, 144 k-points, spin-polarised, light settings): 11 to 30 s each on 16 vCPUs, summing to 70 s.", "Our DFT code, r²SCAN relaxation (6 atoms, 448 k-points, 7 steps): 10 s on 16 vCPUs (AMD EPYC).", "Our DFT code, r²SCAN single point with band energies (6 atoms, 8×8×8 k-mesh, bands at 631 k-points): 18 s on 16 vCPUs (AMD EPYC).", "Our DFT code, r²SCAN single point with density of states (6 atoms, 192 k-points, 1,536-point k-mesh for the density of states): 8 s on 16 vCPUs (AMD EPYC).", "Our DFT code, r²SCAN+SOC single point with density of states (6 atoms, 192 k-points, 1,536-point k-mesh for the density of states): 28 s on 16 vCPUs (AMD EPYC).", "Together these used 42 vCPU-minutes."]}}